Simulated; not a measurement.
{"step": "AlH3(N(CH3)3)* → AlH3* + N(CH3)3*", "covered_by": "F*, 10 in the cell, or 9.8 a nm²", "face": "IrAl(110)", "about": "Part of a network of reactions for the thermal atomic layer deposition of IrAl on itself. The slab was cut from the crystal at rev-vdW-DF2's lattice (a = 3.006 Å), and is 6.5 Å thick, with its lowest 50% of atoms held and Al and Ir outermost. In rev-vdW-DF2 it had the lowest surface energy, by only 1 to 3%, of 8 endings of 5 low-index faces that aren't polar, each in its smallest cell, at chemical potentials midway between those of the film's equilibria with its two neighbouring solids. In rev-vdW-DF2's tests of this slab with Cl, CO and an adatom, a finer k-mesh than the energies' moved an energy of adsorption by up to 0.04 eV (2.2%), a wider cell (where the site was the same) by 0.02 eV (1.0%), and more held layers by 0.08 eV (4.1%), where the percentages are of those energies' mean size.", "method": "Plane-wave PAW DFT in our DFT code. rev-vdW-DF2 made the structures and vibrations, from starts that learned potentials proposed, and r²SCAN+rVV10, optB88-vdW and RPBE are single points on those structures. optB88-vdW is close kin to rev-vdW-DF2, so their agreement shows little. RPBE has no dispersion, so it binds large fragments too weakly, to the slab and to each other. A star marks what is adsorbed. Energies are electronic, with no zero-point energy unless they say so. PET-MAD ran with D3 dispersion. The slab is Al32Ir32, with its lowest 32 atoms held, in a cell of 1.02 nm² by 25 Å, with a dipole correction. Its k-mesh is 2×2 shifted for structures and 3×3 for energies, which are extrapolated from a Gaussian smearing of 0.2 eV. Each energy had a search for lower electronic states. rev-vdW-DF2's also tested for a magnet, and the other methods have spin only where it found one. In a bond or a structure the slab's atoms are marked (s) and the layer's (l), and z is from the slab's highest atom under the layer alone. Atoms count as bonded within 1.22 times the sum of their covalent radii plus 0.1 Å, and hollows of different stacking aren't told apart. Wavenumbers are with the slab held still, so by the reduced mass the stretch of a bond to one of its atoms is too low, by up to about half where that atom is much the lighter. The layer is held still too, so the stretch of a heavy atom's bond to one of its light atoms can be several times too low. The layer's copies are spectators, and whatever the equation names is added to them. Every structure has that same count, which stay whole on the slab but are arranged anew, and its energy is taken against the layer alone, as its own search arranged it, which needn't be the lowest way. What is added can squeeze the spectators into the rest of a small cell, which can cost more than on a wide face at this coverage. Only a metal atom that is added, bare or in a complex, may bond to spectators, and not if one of its ligands is their like. Any other bond to one counts as another species, and so as another step. Whether such a layer would form, or last at a process's temperature, isn't tested here. Each reactant and product is at its lowest found, in a cell of its own with the whole layer. But AlH3(N(CH3)3)* was sought by landing the free molecule, so a lower form may lie behind a barrier. A path may pass through such a form, and the values still count from the given one.", "the_layer_alone_in_rev-vdW-DF2": {"copies_by_their_bonds": {"F to 1 Al": 4, "F to 2 Al and 1 Ir": 2, "F to 1 Al and 1 Ir": 2, "F to 2 Al": 2}, "it_rebuilds_the_face": "It moves atoms of the slab by up to about 1.5 Å."}, "search": "The learned potential PET-MAD began 36 scans and 80 guesses with the bonds half made, tried tops in 64 further arrangements of the spectators, and refined the lowest. Another search began from a low pose of AlH3(N(CH3)3)* that DFT had relaxed, and DFT also tried pulling that apart. DFT tried only the lowest few paths, and a lower one may exist. Moves between sites, of the spectators too, are taken to be faster than the step.", "known_errors": ["Against 15 barriers of small molecules on Ru, Rh, Ir and NiAl, derived from measurements (three are those of functionals that match molecular beams, one of them RPBE), the mean absolute error was 0.41 eV (46% of the mean size) in rev-vdW-DF2, 0.50 (55%) in r²SCAN+rVV10, 0.35 (39%) in optB88-vdW and 0.16 (18%) in RPBE. On average rev-vdW-DF2 put the 7 from the gas 0.56 eV (77%) too low, the 5 splittings on the surface 0.29 eV (31%) too low and the 3 recombinations 0.28 eV (22%) too high. In rev-vdW-DF2, 29 differences between them of over 0.2 eV (0.87 on average) were 58% off, and 86% had the right sign. So rev-vdW-DF2 missed our pass mark (0.2 eV and 25%, with differences under 50% off and 85% right in sign). RPBE met it. Trends between faces are barely tested. No measured case had a halogen, a precursor or a large ligand, or was on Mo or a silicide.", "In all 26 whole reactions that were checked against tabulated enthalpies (of metal halides, carbonyls and RuO₄), all four methods put the way from the gaseous precursor to the film too far uphill, by a mean 1.6 to 1.9 eV a molecule (47% to 57% of the mean size). Their spread doesn't show this error, and how it's shared among the steps is unknown.", "That check is of clean faces. Among spectators only two values were checked, water's binding among O on Ru and CO's barrier to burning among O on Rh (with 0.44 of a layer, against the measured 0.5), and the mean absolute error was 0.18 eV (20% of the mean size) in rev-vdW-DF2, 0.33 (37%) in r²SCAN+rVV10, 0.18 (21%) in optB88-vdW and 0.27 (30%) in RPBE. These are too few for a pass.", "A lower arrangement may exist. A fragment that is no step's reactant has seldom had such a start.", "Of 161 random states and tops on covered faces, a search twice as long from another seed found one lower by over 0.1 eV for 29 (18%), by 1.12 eV at most, and only a higher one for 25. It found one for 1 of the 2 that had none.", "In 14 random cases with no spin in the narrower cells, VASP's r²SCAN+rVV10 gave the saddles' heights over their two ends within 0.008 eV of this program's on average (1.0% of their mean size), and 0.04 eV at worst."], "outcome": "In DFT a rough band between a minimum of the reactants and one of the products showed no saddle above both, so the top is the highest minimum on it.", "top_above_the_reactants_eV": {"covered": {"rev-vdW-DF2": 0.93, "r²SCAN+rVV10": 1.08, "optB88-vdW": 1.0, "RPBE": 0.45, "range": "0.63 eV, 73% of their mean size (0.15 eV without RPBE)"}}, "top_above_the_free_molecule_eV": {"covered": {"rev-vdW-DF2": -4.01, "r²SCAN+rVV10": -4.5, "optB88-vdW": -3.93, "RPBE": -3.33, "range": "1.17 eV, 30% of their mean size (0.57 eV without RPBE)", "signs": "agree"}, "clean": {"rev-vdW-DF2": -2.77, "r²SCAN+rVV10": -3.23, "optB88-vdW": -2.61, "RPBE": -2.04}}, "rise_of_the_top_from_the_clean_face_eV": {"rev-vdW-DF2": -1.24, "r²SCAN+rVV10": -1.27, "optB88-vdW": -1.32, "RPBE": -1.29, "range": "0.08 eV, 6% of their mean size (0.08 eV without RPBE)", "signs": "agree"}, "entrance": "PET-MAD pressed the molecule through the layer onto the slab and lifted it off in several ways, and DFT relaxed only the highest point of the lowest one or two, with the height of its centre held and springs that keep its bonds from stretching far, which can raise it. A point whose layer then moved by over 0.8 Å is passed over, so the easiest way in may be lower. It lay 3.5 Å from the slab, and at -0.56 eV against the free molecule in rev-vdW-DF2. So no clear barrier over the gas was seen, but the potential may hide one further in.", "rates": {"about": "By transition-state theory, at kT/h over the highest in free energy of the top and the two sides, with no tunnelling, diffusion or count of equivalent paths. Where two fragments meet, a constant is per site, and is to be multiplied by both coverages. The adsorbate's atoms vibrate harmonically on a rigid slab, with imaginary modes and those under 50 cm⁻¹ raised to that, which understates the entropy of what is loosely bound. They leave out the layer's own vibrations and the entropy of its arrangements. The products apart have no energy here, so no rise to them is counted.", "°C": [200, 300, 400], "forward": {"rev-vdW-DF2_zero_point_change_to_the_top_eV": -0.1, "rev-vdW-DF2_prefactor_over_the_top_at_300_°C_per_s": "1.1e+15", "log10_rate_constant_per_s": {"rev-vdW-DF2": [6.1, 7.8, 9.0], "r²SCAN+rVV10": [4.4, 6.4, 7.9], "optB88-vdW": [5.3, 7.2, 8.5], "RPBE": [11.1, 12.0, 12.6], "range": [6.7, 5.6, 4.7], "range_without_RPBE": [1.7, 1.4, 1.1]}}, "from_the_gas": {"about": "Of an ideal gas that is trapped at every collision, and then either leaves or takes this step, on 15 sites a nm². It assumes a free way to where the path begins, which may be a ready hole in the layer, so the real chance may be orders of magnitude lower.", "collisions_per_site_and_s_at_10_Pa": [8600.0, 7800.0, 7200.0], "log10_chance_per_collision_if_the_way_in_is_free": {"rev-vdW-DF2": [0.0, 0.0, 0.0], "r²SCAN+rVV10": [0.0, 0.0, 0.0], "optB88-vdW": [0.0, 0.0, 0.0], "RPBE": [0.0, 0.0, 0.0], "range": [0.0, 0.0, 0.0], "range_without_RPBE": [0.0, 0.0, 0.0]}}}, "in_rev-vdW-DF2": {"apart": {"AlH3(N(CH3)3)*": "Al to 2 Al and 2 Ir; H to 1 Ir (×2); H to 1 Al; Al to a spectator's F"}, "along_the_path": {"before": {"eV_against_the_top_on_the_structures_mesh": -0.98, "parting_Al1–N6_Å": 2.01, "bonded": "Al to 2 Al and 2 Ir; H to 1 Ir (×2); H to 1 Al; Al to a spectator's F"}, "top": {"eV_against_the_top_on_the_structures_mesh": 0.0, "parting_Al1–N6_Å": 3.83, "bonded": "Al to 2 Al and 2 Ir; H to 1 Ir (×2); Al to a spectator's F"}, "after": {"eV_against_the_top_on_the_structures_mesh": 0.0, "parting_Al1–N6_Å": 3.83, "bonded": "Al to 2 Al and 2 Ir; H to 1 Ir (×2); Al to a spectator's F"}}, "at_the_top": {"bonds_to_the_slab_Å": {"Al1–Ir(s)": [2.56, 2.57], "Al1–Al(s)": [2.77, 3.11], "H15–Ir(s)": [1.64], "H17–Ir(s)": [1.64]}, "own_bonds_Å": {"C2–N6": 1.45, "N6–C7": 1.45, "N6–C11": 1.45, "Al1–H16": 1.57, "Al1–H17": 2.0}, "bader_charge_e": 1.4, "bader_charges_e": {"Al1": 2.22, "C2": 0.34, "N6": -0.94, "C7": 0.35, "C11": 0.34}, "work_function_eV": {"the_layer_alone": 6.63, "with_it": 5.27}, "moment_of_the_cell_μB": 0.31, "wavenumbers_cm-1": "33 44 56 75 104 114 196 229 237 252 276 310 345 417 420 455 514 522 558 787 810 831 1026 1029 1042 1067 1070 1141 1269 1275 1385 1388 1415 1418 1425 1430 1446 1447 1454 1959 1983 1986 2823 2825 2837 2982 2990 2991 3033 3040 3045", "to_the_nearest_spectators_Å": ["Al1–F(l) 1.82", "H17–F(l) 2.41", "H15–F(l) 2.77"], "structure_Å": "Al1 0.00 0.00 0.63; C2 -0.60 -1.99 4.13; H3 -1.65 -1.94 3.84; H4 -0.54 -2.39 5.17; H5 -0.18 -0.97 4.13; N6 0.13 -2.83 3.20; C7 1.57 -2.80 3.35; H8 2.03 -3.34 2.51; H9 1.89 -3.28 4.30; H10 1.92 -1.77 3.34; C11 -0.44 -4.15 3.05; H12 -1.49 -4.08 2.74; H13 -0.39 -4.72 4.00; H14 0.12 -4.71 2.28; H15 1.47 1.36 0.05; H16 -0.51 0.41 2.05; H17 -0.81 -1.76 0.12; Al(s) 1.66 -1.16 -1.26; Al(s) -1.88 1.29 -1.49; Ir(s) 0.71 1.40 -1.40; Ir(s) -1.08 -1.17 -1.38; F(l) 1.53 -0.99 0.64; F(l) 0.83 -3.53 0.21; F(l) 3.87 2.75 -0.02"}}, "doubts": ["Some of these results are doubtful; see the notes after them."], "notes_on_the_results": {"doubts": ["AlH3(N(CH3)3)*, with the layer, moves an atom of the slab by about 1.52 Å, so it doesn't simply lie on the face as that was cut.", "On PET-MAD 29 of 112 starts of AlH3(N(CH3)3)* broke up, so it may split where it reaches the slab, as most of those starts put it in a ready hole in the layer. Its state is only the lowest that stayed whole.", "The top, with the layer, moves an atom of the slab by about 1.57 Å, so it doesn't simply lie on the face as that was cut.", "The top is taken against the reactant's rearranged layer too."]}, "run_times": ["a search for a fragment's layers with the learned potential PET-MAD (84 atoms): 1,885 s on 16 vCPUs (AMD EPYC).", "anneals by molecular dynamics, and relaxations with a learned potential, and not DFT (74 atoms): 93 s on one shared H100.", "relaxations with a learned potential, and not DFT (74 atoms): 2 s on one shared H100.", "rev-vdW-DF2 relaxation of a slab in our DFT code, 5 runs (74 atoms): 43 to 98 s each on 16 vCPUs (AMD EPYC, Intel Xeon).", "rev-vdW-DF2 single point on a slab in our DFT code, with a search for lower electronic states, 6 runs (74 to 91 atoms): 24 to 859 s each on 16 vCPUs (AMD EPYC, Intel Xeon).", "a search for a fragment's poses with the learned potential PET-MAD (81 atoms): 1,036 s on 16 vCPUs (Intel Xeon).", "a search for a step's saddles with the learned potential PET-MAD, 3 runs (81 to 91 atoms): 1,773 to 5,170 s each on 16 vCPUs (AMD EPYC, Intel Xeon).", "a search for a fragment's poses among spectators with the learned potential PET-MAD (91 atoms): 1,530 s on 16 vCPUs (AMD EPYC).", "rev-vdW-DF2 search for a saddle and its ends in our DFT code, with the learned potential PET-MAD choosing the steps, 3 runs (91 atoms): 571 to 2,584 s each on 16 vCPUs (Intel Xeon).", "r²SCAN+rVV10 single point on a slab in our DFT code, with a search for lower electronic states, 3 runs (74 to 91 atoms): 118 to 614 s each on 16 vCPUs (AMD EPYC, Intel Xeon).", "optB88-vdW single point on a slab in our DFT code, with a search for lower electronic states, 3 runs (74 to 91 atoms): 34 to 155 s each on 16 vCPUs (AMD EPYC, Intel Xeon).", "RPBE single point on a slab in our DFT code, with a search for lower electronic states, 3 runs (74 to 91 atoms): 73 to 598 s each on 16 vCPUs (Intel Xeon).", "rev-vdW-DF2 relaxation of a held top in our DFT code, with the learned potential PET-MAD choosing the steps (91 atoms): 142 s on 16 vCPUs (AMD EPYC).", "rev-vdW-DF2 force constants of an adsorbate by finite differences in our DFT code, 3 runs (91 atoms): 983 to 1,631 s each on 16 vCPUs (Intel Xeon)."]}